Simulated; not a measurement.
{"formula": "MgZr2Fe", "space_group": "P4/mmm", "property": "magnetocrystalline anisotropy and orbital moments", "method": {"name": "r²SCAN with spin–orbit coupling, in the projected form, by second variation, summed by tetrahedra", "program": "dft", "known_error": "On 20 ferromagnetic metals in our tests, given their measured structures and orders, it had the measured easy direction for 16 and the anisotropy constant within a factor of two for 10, but another order can reverse its sign. r²SCAN has no unique form for spins that can tilt. On 60 random magnets with small cells, in the DFT code but with smearing, older PAW data and coarser k-meshes, the spin–orbit part in its multicollinear form, which we trust less, differed from the projected form's by a median of 21%, and had the other sign for 6. In the projected form, second variation came within 10% of self-consistent runs for 56 of the 58 of those that had both."}, "notes": ["The anisotropy is for 0 K, and includes the dipolar energy. We haven't tested the orbital moments against measurements.", "The remaining notes are on the crystal's structure and ground state.", "r²SCAN puts the magnetic metals Cr, Fe and Co too low in energy beside many of their compounds, so one that has been made can seem unstable, most of all where that element is among its competing phases.", "r²SCAN can give a metal moments that are too large, or that the real one lacks, and can choose the wrong order."], "structure": {"cell": {"a": 3.291, "c": 7.276}, "sites": [["Mg", "1a", 0, 0, 0], ["Zr", "2h", 0.5, 0.5, 0.2913], ["Fe", "1b", 0, 0, 0.5]], "relaxed_in": "r²SCAN", "starting_structure": "a calculated one from the Alexandria database"}, "values": {"anisotropy_constant_MJ_per_m3": 0.13, "anisotropy_energy_meV_per_magnetic_atom": 0.062, "easy_axis": "c", "direction_is_clear_of_the_k_point_error": true, "orbital_moments_μB": {"spins along c": {"Zr": -0.024, "Fe": 0.042}, "spins along a": {"Zr": -0.022, "Fe": 0.038}}}, "ground_state": {"method": "r²SCAN", "program": "dft", "energy_above_hull_meV_per_atom": 106, "magnetic_order": "ferrimagnetic"}, "notes_on_the_results": {"notes": ["Spin–orbit coupling is added to the collinear state by second variation. In r²SCAN the spin moments within atomic spheres are Mg −0.05, Zr −0.45, Fe 1.97 μB. The magnetic atoms are taken to be those of Fe.", "The easy axis is c. Spins at right angles to it, along a, cost 0.062 meV per magnetic atom more, so K = 0.126 MJ/m³, to within about 0.044 from the k-points and how they are summed.", "In meV per magnetic atom, the energy along a less that along c is made of +0.118 from spin–orbit coupling in second variation with smearing, −0.043 from removing the smearing and −0.013 from the dipolar fields between the atoms (without a sample's shape). Half the change in each element's spin–orbit energy is Mg −0.003, Zr +0.081, Fe +0.038. That splits what two elements cause together equally between them, and would add up to the first part if second order were exact.", "Orbital moments are means over a site's atoms, projected on orthogonalised (Löwdin) atomic orbitals, in second variation, and positive where parallel to the atom's spin.", "The dipolar part is summed over the spin density of the run without spin–orbit coupling. It leaves out each atom's field on itself, taking an atom to be all the points that lie nearest to it. With touching spheres as the atoms, it would be −0.012 meV per magnetic atom, in place of −0.013.", "In its projected form, r²SCAN sees the spin density only along the direction that is being tested, so a tilt of the spins away from that direction has no exchange field.", "The finest k-mesh has 4,840 points. The directions' energies are summed on it by tetrahedra, which have no smearing but converge more slowly with the k-mesh. The density, the spin and orbital moments and the elements' shares have a Gaussian smearing of 0.1 eV. The PAW data and the cutoff, of 561 eV, are the defaults of the DFT code."]}, "run_times": {"this_property": ["r²SCAN single point (4 atoms, 605 k-points, spin-polarised): 16 s on 4 vCPUs (Intel Xeon).", "NumPy and SciPy, dipolar sum over the spin density: 2 s on 4 vCPUs (Intel Xeon).", "r²SCAN single point with force-theorem magnetic anisotropy, continued from the converged state (4 atoms, 605 k-points, 4,840-point k-mesh for the non-self-consistent bands, spin-polarised): 1.7 min on 4 vCPUs (Intel Xeon).", "Together these used 8.1 vCPU-minutes."]}}